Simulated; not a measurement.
{"formula": "Ag2SiF6", "space_group": "C2/m", "property": "refractive index and optical absorption", "method": {"name": "r²SCAN by independent particles, moved to HSE06's gap, without excitons, local fields, phonons or spin–orbit coupling", "program": "dft", "known_error": "In our tests on 54 crystals with direct gaps over 1.2 eV, it missed the refractive index measured below the gap by 3% on average, while Abbe numbers were about a quarter too high, and absorption near the edge was often only half the measured."}, "notes": ["The onsets rest on HSE06's gap, which is too narrow in such halides, and leave out excitons, which lower a real edge and so take back part of that error. In our tests on five, that gap lay from 1.5 eV under the measured edge of absorption to 0.3 above it.", "The remaining notes are on the crystal's structure and ground state.", "r²SCAN puts Cu's and Ag's filled d levels too high, so such a compound's gap is typically 1 to 2 eV too narrow, and can close."], "caution": "Some of these results are doubtful; see the notes after them.", "values": {"refractive_index_at_long_wavelengths": 1.54, "electronic_permittivity": 2.36, "refractive_index_at_589_nm": 1.55, "refractive_index_at_589_nm_by_polarisation": {"along b": 1.54, "at 13° from c": 1.54, "at 52° from a": 1.56}, "birefringence_at_long_wavelengths": 0.018, "birefringence_at_589_nm": 0.02, "abbe_number": 71, "onset_of_direct_absorption_at_1_per_μm_eV": 5.2, "onset_above_band_gap_eV": 0.63, "onset_of_direct_absorption_at_10_per_μm_eV": 6.99, "direct_absorption_at_589_nm_per_μm": 0, "efficiency_of_an_ideal_solar_cell_0.5_μm_thick_by_direct_absorption_percent": 0.0}, "structure": {"cell": {"a": 9.436, "b": 5.349, "c": 5.893, "beta": 128.36}, "sites": [["Ag", "4i", 0.2221, 0, 0.7163], ["Si", "2a", 0, 0, 0], ["F", "4i", 0.219, 0, 0.3041], ["F", "8j", 0.048, 0.2238, 0.853]], "relaxed_in": "r²SCAN", "starting_structure": "a calculated one from the Open Quantum Materials Database"}, "ground_state": {"method": "r²SCAN", "program": "dft", "energy_above_hull_meV_per_atom": 0, "magnetic_order": "none"}, "notes_on_the_results": {"notes": ["Every transition is moved up by 1.57 eV, which makes the least direct gap 4.76 eV, as in HSE06. The band gap in HSE06 is 4.57 eV, and without phonons nothing is absorbed between the two.", "The transition across r²SCAN's least direct gap, at Γ, is weak: its Kane energy 2|p|²/m is 0.02 eV, as a mean over polarisations. The first transition at that point whose mean Kane energy is 1 eV or more lies 2.82 eV higher.", "Direct absorption that is under 1 per μm, but can still matter in a thick piece, begins at the least direct gap of 4.76 eV.", "The polarisations' onsets lie close together: their spread, from where one reaches 1 per μm to where all do, is 0.04 eV.", "Up to 12 eV, the mean ε₂, smoothed by 0.1 eV, has peaks of 0.45 at 7.0 eV and 1.8 at 11.5 eV.", "Spin–orbit coupling, which is left out, narrows the least direct gap by 0.12 eV, and may move the onsets by as much.", "The remaining notes are on the crystal's structure and ground state.", "The crystal's relaxation began in space group P2_1/c with 18 atoms in the primitive cell, and ended within 0.03 Å of the higher symmetry of space group C2/m."]}, "run_times": {"this_property": ["HSE06 single point with band energies (9 atoms, 75 k-points, bands at 5 k-points): 12 s on 16 vCPUs (Intel Xeon).", "r²SCAN single point with independent-particle optics, 2 runs (9 atoms, 144 k-points): 10 s (1 k-point for the optics, 15 empty bands) and 1.8 min (27 empty bands, k·p interpolation between the k-points) on 4 vCPUs (AMD EPYC).", "Together these used 11 vCPU-minutes."]}}